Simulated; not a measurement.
{"formula": "Cu2CdSiSe4", "space_group": "I-42m", "property": "dielectric response", "method": {"name": "r²SCAN perturbation theory, at 0 K", "program": "dft"}, "notes": ["In our tests on crystals that have gaps under 1.5 eV and no Pb or Bi, the electronic permittivity was up to 40% off.", "Our six compounds of Cu had electronic permittivities 15 to 38% too high.", "The indices and the reflectance, at normal incidence, hold well below the gap and above the vibrations, and the polarisability is by Clausius and Mossotti's relation. A single permittivity is a mean over directions, and the single index and the reflectance follow from the mean electronic permittivity. The principal indices are listed lowest first, and the birefringence is their spread.", "Tensors have x along a and y in the plane of a and b, and a Born tensor is that of the atom at its site's listed position, with a row for each direction of the field.", "The listed frequencies are harmonic, at Γ and transverse, with each degenerate set given once. Stability away from Γ wasn't calculated.", "The static permittivity is for a cell that keeps its shape, so it leaves out any part from a piezoelectric strain.", "The remaining notes are on the crystal's structure and ground state.", "r²SCAN puts Cu's and Ag's filled d levels too high, so such a compound's gap is typically 0.6 to 1.1 eV too narrow, and can close."], "caution": "Some of these results are doubtful; see the notes after them.", "values": {"static_permittivity": 11.2, "electronic_permittivity": 8.51, "ionic_permittivity": 2.67, "refractive_index": 2.92, "principal_refractive_indices": [2.904, 2.904, 2.942], "birefringence": 0.038, "reflectance_below_the_gap": 0.24, "electronic_polarisability_Å3_per_formula_unit": 30.5, "static_permittivity_tensor": [[11.5, 0, 0], [0, 11.5, 0], [0, 0, 10.6]], "electronic_permittivity_tensor": [[8.43, 0, 0], [0, 8.43, 0], [0, 0, 8.66]], "born_charges_e": [{"site": "Cu", "mean": 0.94, "tensor": [[0.95, -0.17, 0], [0.17, 0.95, 0], [0, 0, 0.9]]}, {"site": "Cd", "mean": 2.4, "tensor": [[2.68, 0, 0], [0, 2.68, 0], [0, 0, 1.83]]}, {"site": "Si", "mean": 2.66, "tensor": [[2.59, 0, 0], [0, 2.59, 0], [0, 0, 2.8]]}, {"site": "Se", "mean": -1.73, "tensor": [[-1.79, -0.72, 0.19], [-0.72, -1.79, 0.19], [0.2, 0.2, -1.61]]}], "infrared_active_frequencies_cm-1": [47, 75, 98, 141, 149, 182, 193, 199, 375, 406], "permittivity_that_each_adds": [0.29, 0.07, 0.09, 0.28, 0.88, 0.2, 0.12, 0.08, 0.45, 0.21], "other_optical_frequencies_cm-1": [65, 171, 177, 201, 213], "highest_polar_longitudinal_frequency_cm-1": 421}, "structure": {"cell": {"a": 5.733, "c": 10.897}, "sites": [["Cu", "4d", 0, 0.5, 0.25], ["Cd", "2a", 0, 0, 0], ["Si", "2b", 0, 0, 0.5], ["Se", "8i", 0.2229, 0.2229, 0.3687]], "relaxed_in": "r²SCAN", "starting_structure": "a calculated one from the Alexandria database"}, "ground_state": {"method": "r²SCAN", "program": "dft", "energy_above_hull_meV_per_atom": 0, "magnetic_order": "none"}, "notes_on_the_results": {"notes": ["The k-mesh may be coarse for the vibrations. It wasn't refined further, since a small error in their forces would change the static permittivity by under 4%.", "The least direct gap is only 0.75 eV in r²SCAN, whose gaps are usually too narrow, so the electronic permittivity and the figures that grow with it may be too large. In our tests r²SCAN's ε∞ was 7% above measurement in GaAs, but 29% in Cu₂O, whose band edge has d states.", "Of the 2.67 that the ions add to the mean permittivity, 0.88 comes from the vibration at 149 cm⁻¹ (kinetic energy 37% Cu, 31% Se and 29% Cd), 0.45 from that at 375 cm⁻¹ (83% Si and 17% Se) and 0.29 from that at 47 cm⁻¹ (38% Cd, 35% Se and 28% Cu). The polar vibrations' mean frequency, weighted by what each adds and taken over inverse squares, is 110 cm⁻¹.", "The lowest optical vibration's kinetic energy is 38% Cd, 35% Se and 28% Cu, and the highest one's 85% Si and 15% Se."], "on_the_method": {"known_error": "In our tests against measurements, in r²SCAN, electronic permittivities over 5, in transition metals' compounds, were typically 16% too high (12 crystals), and static ones under 20 in those compounds were 13% off (10, mostly measured at room temperature)."}}, "run_times": {"this_property": ["r²SCAN DFPT Γ-point phonons, permittivity and Born charges with their ground state (8 atoms, 200 k-points, further k-points of its own for the field's response): 71 s on 16 vCPUs (AMD EPYC)."]}}